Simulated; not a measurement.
{"material": "amorphous As₃₁Si₁₃Se₅₆", "nominal_atomic_percent": {"As": 31.0, "Se": 56.0, "Si": 13.0}, "how_its_cells_were_made": "A learned potential (a NEP) cooled 6 melts of about 100 atoms (starting temperature 1200 K) at 0.7 K/ps, under 0.3 GPa, and another, PET-MAD, annealed them. VASP, in r²SCAN+rVV10 without spin, then relaxed each glass's atoms and volume at 0 K. The melts were cooled under a load, which was chosen to bring six trial glasses near their measured densities. So fast a quench leaves more disorder than a real glass has, and the composition may really crystallise or unmix.", "cells": 6, "density": {"method": "The volume that VASP's r²SCAN+rVV10 gave after the learned potential's quench.", "known_error": "It was about 4% under the measured density in 32 chalcogenide glasses and films.", "g_per_cm3": 3.95}, "thermal_conductivity": {"method": "Calculated by the harmonic theory of Allen and Feldman, in r²SCAN+rVV10 without spin, by our plane-wave PAW DFT code. That relaxed each cell's atoms again at its volume, to 0.003 eV/Å, and found its force constants by perturbation theory, at 300 eV and Γ. They were interpolated to 4×4×4 wavevectors, with the long-ranged forces of the Born charges. A mode's diffusivity sums its couplings to the others by the heat flux, and we gave that sum's delta function a Gaussian's standard deviation of 0.43 to 0.47 meV, which is four spacings of the lower half of the modes. The modes have Bose–Einstein statistics, and the structure is frozen at every temperature. Anharmonicity, the long free paths of sound waves, any electrons' heat and a film's interfaces are left out.", "known_error": "It usually reads low, and it failed its check on changes. For about 35 chalcogenide glasses and films at room temperature, it gave a median of about 0.75 of the measured value, and 0.6 to 1.15 for eight in ten. Most bulk selenides read about 0.7, as did Ge₂Sb₂Te₅, the best-measured film, while one laboratory's films and two Te-rich glasses mostly read high. It followed the changes among bulk Ge–Ga–Se glasses, but among like tellurides it did worse than assuming none. Other temperatures are unchecked, and many such glasses soften or crystallise below 600 K.", "numerical_tests": "In tests on about ten chalcogenide cells, another k-point moved the value at 300 K by up to 4%, and the recommended 500 eV by about 1% at most. Leaving out the Born charges' forces lowered it by 2 to 6%. VASP's force constants, with our own sum, gave 7% more in one cell. Twice the atoms moved GeSe₂'s by −1 ± 3%.", "at_300_k_w_per_m_k": 0.14, "its_standard_error_over_the_cells": 0.003, "by_cell_at_300_k_w_per_m_k": {"1": 0.146, "2": 0.134, "3": 0.147, "4": 0.141, "5": 0.131, "6": 0.142}, "thermal_diffusivity_at_300_k_mm2_per_s": 0.109, "by_temperature_w_per_m_k": {"100 K": 0.125, "150 K": 0.133, "200 K": 0.137, "250 K": 0.139, "300 K": 0.14, "400 K": 0.141, "500 K": 0.142, "600 K": 0.142}}, "minimum_thermal_conductivity": {"method": "Cahill and Pohl's formula, for comparison, with the speeds of sound from Voigt's averages of VASP's r²SCAN+rVV10 elastic constants. For those a learned potential proposed how the ions follow a strain.", "known_error": "It reads high. For about 35 chalcogenides, the value at 300 K was a median 1.3 times the measured one, and 1.1 to 2.1 for eight in ten. Such cells' Young's moduli average about 14% under the measured ones, so the speeds are probably a little low.", "longitudinal_and_transverse_speeds_km_per_s": [2.15, 1.12], "at_300_k_w_per_m_k": 0.25, "at_high_temperature_w_per_m_k": 0.25}, "thermodynamics": {"method": "Our harmonic sums over the same r²SCAN+rVV10 modes of our DFT code, at constant volume.", "known_error": "They weren't checked against measurements. They leave out anharmonicity, expansion, the glass transition and the configurational entropy.", "heat_capacity_j_per_g_k": {"100 K": 0.223, "150 K": 0.272, "200 K": 0.299, "250 K": 0.314, "300 K": 0.324, "400 K": 0.335, "500 K": 0.34, "600 K": 0.344}, "vibrational_entropy_at_300_k_j_per_k_and_mole_of_atoms": 38.6, "zero_point_energy_mev_per_atom": 32.0}, "vibrations": {"method": "Our sums over the same harmonic r²SCAN+rVV10 modes and Allen–Feldman diffusivities of our DFT code, with the cells pooled. A participation ratio is 1 where all atoms share a mode's energy equally.", "known_error": "They weren't checked against measurements. In four cells of various glasses, VASP's wavenumbers agreed within about 5 cm⁻¹ (root mean square). So small a cell describes the lowest band poorly, and overstates a localised mode's participation ratio.", "columns": ["per cent of the modes", "their mean diffusivity in mm²/s", "per cent of the conductivity at 300 K", "their mean participation ratio at Γ", "per cent of the infrared intensity at Γ, by the Born charges of every cell"], "by_wavenumber_per_cm": {"0 to 50": [15.6, 0.301, 46.4, 0.42, 0.6], "50 to 100": [22.0, 0.154, 33.1, 0.41, 2.2], "100 to 150": [16.6, 0.071, 11.4, 0.31, 2.0], "150 to 200": [4.2, 0.015, 0.6, 0.11, 2.3], "200 to 250": [19.7, 0.028, 5.0, 0.16, 24.8], "250 to 300": [9.0, 0.015, 1.1, 0.1, 5.0], "300 to 350": [1.3, 0.004, 0.0, 0.03, 1.8], "350 to 400": [2.3, 0.032, 0.6, 0.04, 21.4], "400 to 450": [6.2, 0.036, 1.6, 0.05, 31.8], "450 to 500": [3.3, 0.012, 0.3, 0.04, 8.2]}}, "dielectric_response": {"method": "Perturbation theory in r²SCAN+rVV10 by our DFT code, on one shifted k-point, with the ions' part from the harmonic modes at Γ. One soft mode can dominate that part in a cell, so these are medians over every cell.", "known_error": "These weren't checked against measurements, and defect levels in a quenched cell's gap can inflate them. In 99 chalcogenide cells the electronic constant was a median 6% above that of a method in VASP, and the static one 9%. In cell 1, the program warned that the k-points may be too few for this response.", "electronic_dielectric_constant": 6.49, "static_dielectric_constant": 8.31, "mean_born_charges_e": {"As": 1.09, "Se": -1.16, "Si": 2.37}}, "run_times": ["r²SCAN+rVV10 relaxation, perturbation theory with a field and Allen–Feldman sums in our DFT code, 6 runs (98 to 102 atoms): 934 to 1,287 s each on 16 vCPUs (AMD EPYC)."]}